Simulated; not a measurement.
{"title": "A matched pair for the selective deposition of Ru: RuO₄, with benzaldehyde as the inhibitor, on Ru(0001) and on SiOCH", "precursor": "RuO₄ [ruthenium tetroxide]", "inhibitor": "benzaldehyde", "co-reactant": "H₂ [hydrogen]", "series": ["Selective deposition: RuO₄ [ruthenium tetroxide], after each inhibitor, on two surfaces. The first is bare Ru(0001), and the second is methylated amorphous SiO₂ (a model of SiOCH), with 2.8 Si–CH₃ and 1.4 OH per nm²"], "method": "Plane-wave PAW DFT, on periodic slabs. Learned potentials quenched any glass and proposed the poses and paths, and r²SCAN+rVV10 refined the lowest, so it gives the structures, bond lengths and charges. The other functionals' energies are single points on those structures, with hybrids only where the slab has a gap. A lower pose or path may exist, and only a few sorts of first reaction were searched. On a layer those were up to three sorts at what is left of the surface, and one attack on the inhibitor.", "known_errors": "Such calculations failed our test of whether they predict a measured selectivity. A kinetic rule, which we fixed beforehand, turned their energies into a call of growth on one surface, on the other, or with no selectivity. It was right for 22 of 50 published cases (44%), where always saying “no selectivity” is right for 25. Of the 25 selective cases it got 6 and had 3 backwards, and it called 9 of the other 25 selective. Where all the functionals agreed it was right for 19 of 38. On 24 further cases it got 11, as does that same guess. This tests the slabs, the energies and that rule together, and says nothing of any one energy's accuracy. The simpler comparisons of rates that are given here weren't tested themselves, and neither they nor the methods' agreement should be read as a forecast of whether or where a film grows. Each surface is one small, ideal patch, which is taken to stay as it is. A rate is that of the most reactive site that was found, however scarce, so a face with few such sites can seem as reactive as one with many. Steps, grain boundaries, dirt, later reactions, the precursor's decomposition in the gas and the growth of nuclei are left out, so a ratio of first steps' rates isn't a film's selectivity. This method's transition states missed our check against measurements: r²SCAN+rVV10 put 18 of 19, mostly of small molecules on silicon and metals, lower against the gas than experiments do, and was off by 0.38 eV on average (76% of their mean size, or 3.7 decades in a rate at 250 °C), and rev-vdW-DF2 by 0.30 eV (59%). A second check judged r²SCAN+rVV10's mean errors by pass marks that we fixed beforehand. Its measurements are mostly of small molecules, and its desorptions mostly of weakly bound ones, near 200 K. The 55 free-energy barriers to desorption from metals were 22% off, mostly too high, which passes, but is no better than guessing one value for all (rev-vdW-DF2 was 30% off, mostly too low, and misses). Without Au and Ag r²SCAN+rVV10's error is 32%, which would miss. The 31 on bare oxides and graphite were 18% off, which passes (rev-vdW-DF2 was 29% off, and misses). The 20 prefactors of desorption were 1.5 decades off, mostly too high, which only just passes, but is no better than guessing one value for all. The 16 free-energy barriers to a first reaction on metals were 26% off, mostly too low, which misses (rev-vdW-DF2 was 26% off, mostly too low, and misses). The 14 free-energy barriers to a layer's decomposition on metals were 51% off, mostly too high, which misses, and is no better than guessing one value for all (rev-vdW-DF2 was 50% off, and misses). The worst was four times too high, in a perfect layer that left its fragments no free site, and 3 more layers gave no value. The 10 chances that a precursor reacts at a collision were 4.2 decades off, too high in 8, which misses, and is no better than guessing one value for all (rev-vdW-DF2 was 4.0 decades off, too high in 8, and misses). About half of those references are our estimates from the dose that saturates a face, whereas the calculation is for its best site. The 12 chances that H₂ or CH₄ reacts at a collision with a metal were 1.6 decades off, too high in 12, which passes (rev-vdW-DF2 was 1.0 decades off, too high in 10, and passes). The 43 full layers' densities were 27% off, which misses. On metals the outcome was right for 42 of 43 molecules that react on heating, and 18 of 27 that leave whole, which misses. Another 5 of its slowest cases hadn't ended. No rate was checked for a precursor of Mo, Ru or Hf, on a native oxide, or for any precursor on a layer. The SiOCH slab may not be in its lowest form. ", "definitions": "Energies are electronic ones, in eV, with no zero-point term. A binding energy, a top and a reaction energy count from the surface and the molecule apart, and are negative where they lie lower. A reaction's top is its highest saddle, or what stands in for one, and its products may lie higher still. Its barrier is that top above the whole molecule's bound state, as it's given. No barrier was searched between that state and the gas or a path's start, so the desorption barrier is taken as the binding's size. A reaction's values are those of the site where its path was followed, and its product may lie lower at another. A table of the fastest reaction's rates takes each method's own fastest at each temperature. But on a layer each reaction's way in from the gas was followed too, and gives the top where it's the harder step. A layer's loss counts from the intact layer, with any co-reactant apart. It's that of one of the better-held molecules, so a weaker one may go sooner, and the last ones later. A method that has no value for it is given r²SCAN+rVV10's in the fates. Those and the uptakes are a freshly dosed layer's, before any co-reactant. A star marks what is bound to the surface, and ·H a molecule or ligand that has taken up a hydrogen.", "rates": {"about": "Rates are by transition-state theory, from each named method's energies on r²SCAN+rVV10's structures, with a value for each temperature. The spread is the range of the methods' logarithms. rev-vdW-DF2 and optB88-vdW are close kin, so their agreement shows little. Gases are ideal, with their translation, rigid rotation, symmetry number and spin. Calculated vibrations are r²SCAN+rVV10's harmonic ones, of the whole molecule and of the surface's light atoms that it engages. A small imaginary one counts as real, and any under 50 cm⁻¹ is raised to that. Vibrations from the clean face are r²SCAN+rVV10's harmonic ones for the same sort of state without the inhibitor, so they leave out any entropy that crowding takes. Estimated vibrations come from a rule of ours, which turns a gas's rigid motions into soft vibrations and is fitted to calculated ones, so their prefactors are only typical ones. On 919 calculated states, most of them outside that fit, it misses the free energy's thermal part by 12% on average (about 13-fold in a rate at 280 °C), and by far more with bulky ligands, so it's shifted to match a like calculated state where there is one. Every site is taken to cover 0.2 nm², to match the calculated one, to ignore its neighbours and to trap each molecule that strikes it while it's empty. Desorption follows from that by detailed balance. “At once” marks a constant over kT/h, about 10¹³ s⁻¹, where this theory fails and no spread is given. A reaction's rate is how fast an unreacted site is converted for good, if that were its only reaction. A product can fall back until its by-product leaves, or until a further step uses it up, which is assumed to take a second. Only the time that a site spends unreacted is counted, so a rate can exceed that step's. A reaction with no barrier, whose product lies below the bound molecule, is taken straight from the gas, with no wait as that molecule, so its rate is an upper limit. A layer's group that leaves as a molecule counts as lost only once it's in the gas. An H atom that splits off an arriving molecule on a metal is assumed not to return. The rate includes the wait for a molecule, so it can't exceed the collisions, and methods that all reach that limit may still differ on the barrier. Tunnelling, other conformers and a weakly bound molecule's free gliding are left out, so the spread isn't the whole error. These are single steps on an ideal face, and not rates of growth.", "celsius": [150, 250, 350], "pressures_Pa": {"precursor": 10, "inhibitor": 100, "co-reactant": 100}}, "surfaces": {"Ru(0001)": {"is": "bare Ru(0001)", "work_function_eV": {"r²SCAN+rVV10": 5.15}}, "SiOCH": {"is": "methylated amorphous SiO₂ (a model of SiOCH), with 2.8 Si–CH₃ and 1.4 OH per nm²", "note": "This is one patch of 1.5 nm² of one glass, whose sites differ from each other and from other patches'. It has strained small rings, and hollows about 5 Å deep. Its methyls are all on top, where a real low-k film also has them inside, and often pores.", "slab's_band_edges_from_the_vacuum_eV": {"r²SCAN+rVV10": {"highest_filled": -7.73, "lowest_empty": -1.43}, "HSE06-D3(BJ)": {"highest_filled": -8.57, "lowest_empty": -1.24}}}}, "precursor_on_the_clean_surfaces": {"Ru(0001)": {"cell": "1.01 nm², 64 atoms before the gas, 3×3 k-points and 540 eV", "doubts": ["Some of these results are doubtful; see the notes after them."], "whole_molecule": {"held_by": "9 bonds between its O and the face's Ru and 1 bond between its Ru and the face's Ru", "shortest_distances_Å": {"its O to the face's Ru": 2.13, "its Ru to the face's Ru": 2.78}, "its_most_stretched_bond": "Ru–O, by 17%", "bader_charge_of_the_bound_molecule_e": -1.9, "binding_energy_eV": {"r²SCAN+rVV10": -4.76, "rev-vdW-DF2": -4.09, "optB88-vdW": -4.15, "spread": "0.67 eV (14%)"}, "vibrations": "calculated", "desorption": {"log10_prefactor_per_second_at_250_C": 16.8, "log10_rate_constant_per_second": {"r²SCAN+rVV10": [-39.2, -28.5, -21.2], "rev-vdW-DF2": [-31.1, -21.9, -15.7], "optB88-vdW": [-31.9, -22.5, -16.2], "spread": [8.1, 6.6, 5.5]}}}, "fastest_reaction_by_r²SCAN+rVV10_at_250_C": {"equation": "RuO₄ → RuO₃* + O*", "doubts": ["Some of these results are doubtful; see the notes after them."], "sort": "scission of its Ru–O bond", "lengths_at_its_top_Å": {"Ru–O, parting": 2.31}, "bader_charge_of_the_gas's_atoms_at_its_end_e": -2.4, "vibrations": "calculated", "notes_on_the_results": {"doubts": ["One of its bonds parts where no saddle was located, so its saddle is that of another stage.", "Its reaction energy is that of a lower form of the product, to which no way was calculated."]}}, "notes_on_the_results": {"doubts": ["The search for poses also met a reacted state (RuO₄ → RuO₂* + O* + O*) at about -6.7 eV in r²SCAN+rVV10, below the bound molecule and every product on the surface that is given. No path to it is given, so the molecule may be held more firmly than these values and rates suggest.", "One of its paths starts from a minimum at about -5.3 eV in r²SCAN+rVV10, which lies below the bound molecule but wasn't counted as whole. A molecule that settles there is held more firmly, and may face higher barriers, than is given."]}}, "SiOCH": {"doubts": ["Some of these results are doubtful; see the notes after them."], "whole_molecule": {"held_by": "1 hydrogen bond between its O and the face's H", "shortest_distances_Å": {"its O to the face's H": 2.04}, "bader_charge_of_the_bound_molecule_e": -0.03, "binding_energy_eV": {"r²SCAN+rVV10": -0.6, "rev-vdW-DF2": -0.48, "optB88-vdW": -0.69, "HSE06-D3(BJ)": -0.7, "ωB97M-V": -0.58, "spread": "0.22 eV (37%)"}, "vibrations": "calculated", "desorption": {"log10_prefactor_per_second_at_250_C": 15.4, "log10_rate_constant_per_second": {"r²SCAN+rVV10": [9.5, 10.7, 11.4], "rev-vdW-DF2": [11.0, 11.9, 12.5], "optB88-vdW": [8.5, 9.8, 10.7], "HSE06-D3(BJ)": [8.4, 9.8, 10.6], "ωB97M-V": [9.8, 10.9, 11.6], "spread": [2.6, 2.1, 1.9]}}}, "fastest_reaction_by_r²SCAN+rVV10_at_250_C": {"equation": "C–H* + RuO₄ → C–(RuO₄·H)*", "doubts": ["Some of these results are doubtful; see the notes after them."], "sort": "addition of the face's C–H to two of its oxo ligands", "lengths_at_its_top_Å": {"C–H, parting": 1.49, "H–O, forming": 1.12, "O–C, forming": 2.27}, "bader_charge_of_the_gas's_atoms_at_its_end_e": -1.21, "reaction_energy_eV": {"r²SCAN+rVV10": -1.36, "rev-vdW-DF2": -1.07, "optB88-vdW": -1.23, "HSE06-D3(BJ)": -2.16, "ωB97M-V": -2.54, "spread": "1.47 eV (108%)"}, "vibrations": "calculated", "log10_prefactor_per_second_at_250_C": 11.5, "notes_on_the_results": {"doubts": ["Its reaction energy is that of a lower form of the product, to which no way was calculated."]}}, "other_reactions": [{"equation": "O–H* + RuO₄ → O–RuO₃(OH)*", "r²SCAN+rVV10": {"reaction_energy_eV": 0.54}, "notes_on_the_results": {"doubts": ["At 250 °C its product mostly falls back."]}}], "notes_on_the_results": {"doubts": ["The search for poses also met a reacted state at about -1.7 eV in r²SCAN+rVV10, below the bound molecule and every product on the surface that is given. No path to it is given, so the molecule may be held more firmly than these values and rates suggest."]}}}, "inhibitor_on_the_clean_surfaces": {"Ru(0001)": {"cell": "1.01 nm², 64 atoms before the gas, 3×3 k-points and 540 eV", "whole_molecule": {"held_by": "7 bonds between its C and the face's Ru and 1 bond between its O and the face's Ru", "shortest_distances_Å": {"its C to the face's Ru": 2.13, "its O to the face's Ru": 2.17}, "its_most_stretched_bond": "O–C, by 12%", "bader_charge_of_the_bound_molecule_e": -0.91, "binding_energy_eV": {"r²SCAN+rVV10": -3.85, "rev-vdW-DF2": -3.34, "optB88-vdW": -3.06, "spread": "0.79 eV (21%)"}, "vibrations": "calculated", "desorption": {"log10_prefactor_per_second_at_250_C": 19.7, "log10_rate_constant_per_second": {"r²SCAN+rVV10": [-26.2, -17.4, -11.5], "rev-vdW-DF2": [-20.2, -12.6, -7.4], "optB88-vdW": [-16.9, -9.9, -5.1], "spread": [9.3, 7.5, 6.4]}}}, "fastest_reaction_by_r²SCAN+rVV10_at_250_C": {"equation": "benzaldehyde → C₇H₅O* + H*, by C–H scission", "doubts": ["Some of these results are doubtful; see the notes after them."], "sort": "scission of one of its C–H bonds", "lengths_at_its_top_Å": {"C–H, parting": 1.54}, "bader_charge_of_the_gas's_atoms_at_its_end_e": -1.18, "vibrations": "calculated", "log10_prefactor_per_second_at_250_C": 13.1, "notes_on_the_results": {"doubts": ["By r²SCAN+rVV10 at 250 °C its H could return within a second, so its rate holds only if that H is carried off."]}}}, "SiOCH": {"doubts": ["Some of these results are doubtful; see the notes after them."], "whole_molecule": {"held_by": "1 hydrogen bond between its O and the face's H", "shortest_distances_Å": {"its O to the face's H": 1.79}, "bader_charge_of_the_bound_molecule_e": 0.03, "binding_energy_eV": {"r²SCAN+rVV10": -0.85, "rev-vdW-DF2": -0.78, "optB88-vdW": -1.01, "HSE06-D3(BJ)": -0.92, "ωB97M-V": -0.89, "spread": "0.23 eV (27%)"}, "vibrations": "calculated", "desorption": {"log10_prefactor_per_second_at_250_C": 17.6, "log10_rate_constant_per_second": {"r²SCAN+rVV10": [8.8, 10.5, 11.7], "rev-vdW-DF2": [9.6, 11.2, 12.2], "optB88-vdW": [6.9, 8.9, 10.3], "HSE06-D3(BJ)": [8.0, 9.9, 11.1], "ωB97M-V": [8.3, 10.1, 11.3], "spread": [2.7, 2.3, 1.9]}}}, "fastest_reaction_by_r²SCAN+rVV10_at_250_C": {"equation": "O–H* + benzaldehyde → O–(benzaldehyde·H)*", "doubts": ["Some of these results are doubtful; see the notes after them."], "sort": "addition of the face's O–H across its C=O bond", "lengths_at_its_top_Å": {"O–H, parting": 1.76, "H–O, forming": 1.0, "C–O, forming": 2.19}, "bader_charge_of_the_gas's_atoms_at_its_end_e": 0.02, "reaction_energy_eV": {"r²SCAN+rVV10": -0.59, "rev-vdW-DF2": -0.49, "optB88-vdW": -0.65, "HSE06-D3(BJ)": -0.72, "ωB97M-V": -0.67, "spread": "0.23 eV (39%)"}, "vibrations": "calculated", "log10_prefactor_per_second_at_250_C": 12.2, "notes_on_the_results": {"doubts": ["By r²SCAN+rVV10 at 250 °C its product mostly falls back, so its rate rests on the assumed further step, and would be higher if that is quicker."]}}, "other_reactions": [{"equation": "benzaldehyde → C₇H₆O(CH₃)*, with what it took from the face in brackets", "r²SCAN+rVV10": {"reaction_energy_eV": -1.71}}], "notes_on_the_results": {"doubts": ["The search for poses also met a reacted state (benzaldehyde → C₇H₆O(CH₃)*, with what it took from the face in brackets) at about -1.9 eV in r²SCAN+rVV10, below the bound molecule and every product on the surface that is given. No path to it is given, so the molecule may be held more firmly than these values and rates suggest."]}}}, "inhibitor_layers": {"Ru(0001)": {"form": "a layer of C₇H₅O from benzaldehyde, held by C–Ru and O–Ru bonds (benzaldehyde → C₇H₅O* + ½ H₂)", "molecules_in_the_cell": 4, "molecules_per_nm2": 2.5, "height_Å": 3.6, "bonds_to_the_face": {"O–Ru": {"for_each_molecule": 1.2, "mean_Å": 2.16}, "C–Ru": {"for_each_molecule": 7.2, "mean_Å": 2.27}}, "share_of_the_face_hidden_from_above": 0.9, "widest_opening_from_above_Å": 1.6, "widest_opening_with_one_missing_Å": 3.3, "energy_of_adding_the_first_eV": {"r²SCAN+rVV10": -3.29, "rev-vdW-DF2": -2.87, "optB88-vdW": -2.58, "spread": "0.71 eV (22%)"}, "loss_by_H₂": {"equation": "C₇H₅O* + H₂ → benzaldehyde + H*", "doubts": ["Some of these results are doubtful; see the notes after them."], "note": "Its top isn't given, as no sound one was located.", "reaction_energy_with_the_by_product_in_the_gas_eV": {"r²SCAN+rVV10": 2.53, "rev-vdW-DF2": 2.18, "optB88-vdW": 1.95, "spread": "0.58 eV (23%)"}, "vibrations": "calculated", "log10_rate_per_molecule_per_second": {"r²SCAN+rVV10": [-20.8, -14.9, -10.9], "rev-vdW-DF2": [-16.7, -11.5, -8.1], "optB88-vdW": [-13.9, -9.3, -6.2], "spread": [6.9, 5.6, 4.7]}, "notes_on_the_results": {"doubts": ["This is of H₂'s binding. The face has rearranged under the bound molecule, in that 1 of its Ru–O bonds parted. The binding includes that, and no barrier to it was searched for.", "The layer is crowded, in that its weakest molecule gains 1.9 eV less than a lone one in r²SCAN+rVV10. Any one molecule's loss can relieve that, so a fast loss may only thin the layer."]}}}, "SiOCH": {"no_layer": "No layer was built, since by r²SCAN+rVV10 the whole molecule leaves within a second even at 100 °C, and no reaction that was found would leave a lasting product within an hour at 1 kPa and up to 400 °C."}}, "precursor_on_a_layer_with_one_molecule_missing": {"Ru(0001)": {"not_searched": ["No further reaction was searched, since in the learned potential the precursor reacts freely with the face itself.", "The products of scission of its Ru–O bond didn't keep their bonds as DFT relaxed them."], "whole_molecule": {"held_by": "bonding of its O to the face's Ru and bonding of its Ru to the face's Ru", "shortest_distances_Å": {"its O to the face's Ru": 1.92}, "height_of_its_Ru_above_the_undisturbed_layer's_highest_heavy_atom_Å": 0.5, "bader_charge_of_the_bound_molecule_e": -1.91, "binding_energy_eV": {"r²SCAN+rVV10": -4.51, "rev-vdW-DF2": -3.82, "optB88-vdW": -3.93, "spread": "0.69 eV (15%)"}, "vibrations": "estimated", "desorption": {"log10_prefactor_per_second_at_250_C": 17.7, "log10_rate_constant_per_second": {"r²SCAN+rVV10": [-35.8, -25.6, -18.6], "rev-vdW-DF2": [-27.6, -18.9, -13.0], "optB88-vdW": [-28.9, -20.0, -13.9], "spread": [8.2, 6.7, 5.6]}}}, "fastest_reaction_by_r²SCAN+rVV10_at_250_C": {"equation": "RuO₄ → its products* (Ru–O parted)", "doubts": ["Some of these results are doubtful; see the notes after them."], "sort": "the reaction of a pose as DFT relaxed it", "vibrations": "estimated", "notes_on_the_results": {"doubts": ["No barrier was found on the path to its product, so its rate is an upper limit.", "That nothing hinders its way from the gas is the learned potential's finding alone."]}}}}, "comparison": {"about": "These are calculated steps on ideal slabs, and no forecast of whether or where a film grows, even where the methods agree. A rule that we built on such steps called 22 of 50 published cases of selective deposition rightly (44%), where always saying “no selectivity” gets 25. What follows comes from the same states as the rates above. The precursor's uptake is how often an empty site gains it for at least a second. Where the bound molecule stays that long, every collision is assumed to count, less any that a calculated saddle before that state turns back. Otherwise it's the collisions times the chance of its likeliest reaction that leaves its central atom there. It has a range where a product can fall back or carry that atom off, or where the whole molecule, if it ignored its neighbours, would fill most sites but leaves within a second, as the further step that uses that state up takes a second or no time. Where r²SCAN+rVV10 has a by-product leave within that second, its calculated exit is the further step, and gives no range. By our own criterion the inhibitor stays where a lone molecule takes the layer's form within 100 s at 100 Pa, and then can't return to the gas within a second. A form that loses an H to a metal, or an acidic one to a bare metallic nitride's N or a metal's adsorbed O (whose hop to the metal is assumed), stays instead unless it's over 0.2 eV uphill in free energy, with that H adsorbed or gone as H₂ at 0.1 Pa, and always where we lack the H's energy. The layer is then taken to be complete, unless heat removes one of its molecules, or takes one over the top of a scission on a metal (other than a β hydrogen's), within a second, which may only thin it, and the precursor then has no rate. Nor has it where a form that wouldn't last crosses such a top, or loses one of two fragments other than H, sooner than it returns to the gas. Otherwise, where no form stays the surface is taken to be clean, though a few molecules may still break there, and where only another form does, whose layer wasn't calculated, the precursor has no rate. A layer is full by our own cut-off on what a further molecule gains, and a missing molecule's site is as it was before the inhibitor came. Further bonds, cross-links and reactions of a molecule's leftover ligands are left out, and only a few sorts of loss were searched. A form that has given off a by-product is assumed not to return, though on a hydroxylated oxide it might, by taking a neighbouring OH's proton.", "the_inhibitor's_fate": {"Ru(0001)": {"note": "These leave out its decomposition, which has no calculated rate.", "r²SCAN+rVV10": ["stays unless it decomposes", "stays unless it decomposes", "stays unless it decomposes"], "rev-vdW-DF2": ["stays unless it decomposes", "stays unless it decomposes", "stays unless it decomposes"], "optB88-vdW": ["stays unless it decomposes", "stays unless it decomposes", "stays unless it decomposes"]}, "SiOCH": {"r²SCAN+rVV10": ["reacts too slowly to stay", "reacts too slowly to stay", "reacts too slowly to stay"], "rev-vdW-DF2": ["reacts too slowly to stay", "reacts too slowly to stay", "reacts too slowly to stay"], "optB88-vdW": ["reacts too slowly to stay", "reacts too slowly to stay", "reacts too slowly to stay"], "HSE06-D3(BJ)": ["reacts too slowly to stay", "reacts too slowly to stay", "reacts too slowly to stay"], "ωB97M-V": ["reacts too slowly to stay", "reacts too slowly to stay", "reacts too slowly to stay"]}}, "log10_of_the_precursor's_uptake_on_Ru(0001)_over_that_on_SiOCH": {"without the inhibitor": {"r²SCAN+rVV10": [13.2, 11.5, 10.2], "rev-vdW-DF2": [13.8, 11.9, 10.6], "optB88-vdW": [12.0, 10.5, 9.5], "spread": [1.8, 1.4, 1.1]}}, "at_250_C": {"the inhibitor": "By r²SCAN+rVV10, on Ru(0001) the inhibitor stays unless it decomposes, and on SiOCH it reacts too slowly to stay. On Ru(0001) no rate is given for the layer's loss by heat. On SiOCH the inhibitor might stay by a reaction that was only partly calculated. The film's own surface is like Ru(0001), so in this model further doses of the inhibitor would fare on the film as they do there.", "without the inhibitor": "By r²SCAN+rVV10, on Ru(0001) the precursor binds by 4.8 eV and stays, and is assumed to be taken up at every collision, which is an upper limit, as any barrier on its way in is left out. On SiOCH the precursor is taken up by reacting (C–H* + RuO₄ → C–(RuO₄·H)*), at about 10^-7 s⁻¹. On SiOCH a reaction whose path wasn't found could be faster. Its calculated uptake is at least tenfold faster on Ru(0001) by all 3 methods."}}, "run_times": {"about": "Measured hours of all the calculations that this pair draws on, most of which other records share. A card is a GPU.", "programs": ["dft", "dft", "PET-MAD-S 1.6.0", "simple-dftd3 1.7"], "r²SCAN+rVV10": {"core_hours": 1550.24, "card_hours": 0.06}, "rev-vdW-DF2": {"core_hours": 206.7}, "optB88-vdW": {"core_hours": 151.63}, "HSE06-D3(BJ)": {"core_hours": 0.12, "card_hours": 0.08}, "ωB97M-V": {"core_hours": 0.46, "card_hours": 0.18}, "searches, and other runs": {"core_hours": 385.38, "card_hours": 0.17}}}